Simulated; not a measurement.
{"formula": "Sr2YTaO6", "space_group": "P2_1/c", "property": "point defect", "of": {"defect": "Pr on Y's site"}, "method": {"name": "r²SCAN supercell at one k-point, searched from several starting structures in PBEsol, corrected for its size, and set against HSE06's band edges, with the 4f electrons of Pr held in the core, as many as Pr³⁺ has", "program": "VASP 6.6.1, with our DFT code for the band edges and the permittivity, and pydefect 0.10.1 for the correction", "known_error": "This sort of defect wasn't checked systematically, but donors' levels deeper than 0.1 eV were 0.4 eV from measured ones on average, and anion vacancies' 0.6 eV; any level at which the 4f shell of Pr gains or loses an electron is missing, and so is any charge that needs one; formation energies were 0.5 eV off for Schottky and Frenkel pairs, nearly all in halides, and a like calculation of neutral oxygen vacancies was 0.8 eV off."}, "notes": ["Charges from +2 to −2 were calculated, in a supercell of 80 atoms whose images lie 11.6 Å apart. There, at one mean-value k-point, away from Γ, VASP relaxed 16 defect structures with PBEsol, and then, with r²SCAN, the best at each charge that the defect held. A relaxation stops, often at its first step in the second functional, once it is predicted to gain under 4 meV more in the first or 8 meV in the second, and that gain is counted. One that runs out of steps may have up to 50 meV left. The size correction (after Kumagai and Oba) uses a static permittivity of 24 to 29 by axis.", "The competing phases have Pr only as trivalent, so a real phase with another valence could raise the defect's least cost.", "The 4f electrons of Pr are held in the core, so any band edge, level or trapping that they would bring is left out.", "O₂ is taken as no richer than at 1000 K and 1 bar, and all else is at 0 K.", "An electron that might trap itself beside it wasn't sought. This Pr has no valence electron left to give once the defect's charge is 0, so at +2 the further holes are on the host's atoms. Only the nearest neighbours are listed, so longer bonds may be left out. In such a compound of Ta, HSE06's gap may be too wide as well as too narrow, and the levels' depths err with it. The edges' error also passes into the formation energies of charged states, and of those with a shallow or localised carrier.", "The remaining notes are on the crystal's structure and ground state.", "In a wide-gap oxide of Ti, V, Nb, Ta, Mo or W, the gap in r²SCAN is typically 0 to 15% below the measured edge of absorption, by our tests."], "caution": "Some of these results are doubtful; see the notes after them.", "structure": {"cell": {"a": 5.808, "b": 5.883, "c": 10.069, "beta": 125.03}, "sites": [["Sr", "4e", 0.258, 0.0362, 0.7497], ["Y", "2a", 0, 0, 0], ["Ta", "2d", 0.5, 0, 0.5], ["O", "4e", 0.1848, 0.0237, 0.2655], ["O", "4e", 0.2678, 0.6973, 0.041], ["O", "4e", 0.3502, 0.226, 0.0447]], "relaxed_in": "r²SCAN", "starting_structure": "a measured one from the Crystallography Open Database"}, "values": {"host_band_gap_eV": 5.47, "stable_charges": [0], "further_charges_may_be_stable": true, "transition_levels": [], "formation_energy_with_fermi_level_at_valence_band_top_eV": {"0": 0.19}, "formation_energy_with_fermi_level_in_mid_gap_eV": 0.19, "growth_for_these_energies": {"favours_the_defect": "most", "chemical_potentials_from_elements_at_0_K_eV": {"Pr": -1.34, "Y": -2.6}, "in_equilibrium_with": ["solid Sr₄Ta₂O₉ from Alexandria", "solid Pr₂O₃ from the Materials Project"]}}, "ground_state": {"method": "r²SCAN", "program": "our DFT code", "energy_above_hull_meV_per_atom": 0, "magnetic_order": "none"}, "notes_on_the_results": {"notes": ["Aligned by the mean electrostatic potential, HSE06's valence-band top lies 0.76 eV below r²SCAN's, and its conduction-band bottom 0.29 eV above r²SCAN's, whose gap is 4.42 eV with the supercell's settings. These values leave out spin–orbit coupling, which narrows the ground state's gap by 0.05 eV. Unless it is said below, a deep level stays put while those edges move, so its depth changes by that edge's shift.", "The charges' crossing (+2/0) lies 0.50 eV above the valence-band top.", "At a charge of 0, it has 6 O at 2.33 Å, where Y had 6 O at 2.24 Å. At a charge of +2, it has 6 O at 2.24 to 2.42 Å, where Y had 6 O at 2.24 Å, and one O atom has moved 1.3 Å off its site, and two O have formed a bond of 1.52 Å. At a charge of +1 the defect has the localised hole. It is shared by two O, which close from 2.76 to 2.34 Å and hold 48% and 38% of its orbital.", "The following capture's numbers are only for information, and aren't settled, since the energy of one of its two charges isn't. At a charge of +1 the defect can capture an electron from the conduction-band bottom, which frees 4.68 eV. The atoms then move, by 3.9 amu^½ Å in mass-weighted distance, and give 1.45 eV to phonons, so the emission peaks at 3.23 eV. Of that relaxation, 0.38 eV is the correction for the cell's size, mostly for the ions' polarisation beyond it. The motion and its forces are only those within the cell. By the forces that set off that motion, the phonons' mean energy is 54 meV, and so the Huang–Rhys factor is 27. That makes the band 0.66 eV wide at half its height in the cold, and 0.74 eV at 300 K. The two states' parabolas cross 1.8 eV up, which is the classical barrier to capture without light. Any error in HSE06's gap passes into these energies.", "A hole traps itself beside it by 0.80 eV, and in the perfect crystal by 0.72 eV, so the defect hardly binds it, and the energy and levels at a charge of +1 aren't counted. Whether a charge more positive than 0 is stable isn't known, since that turns on an energy that this method can't give.", "These numbers aren't settled, and are only for information. With the Fermi level at the valence-band top, the formation energy came out at −0.81 eV at a charge of +2 and −0.60 eV at +1. A localised carrier's energy is from an orbital of the distorted cell without it, and moves with its band edge from r²SCAN to HSE06. Counted from the valence-band top, the runs put the level (+2/+1) at 0.21 eV and the level (+1/0) at 0.80 eV."]}, "run_times": {"this_property": ["Our DFT code, r²SCAN single point (20 atoms, 36 k-points): 21 s on 4 vCPUs (Intel Xeon).", "Our DFT code, HSE06 single point with band energies (20 atoms, 24 k-points, bands at 4 k-points): 85 s on 16 vCPUs (AMD EPYC).", "Our DFT code, r²SCAN single point with band energies (20 atoms, 64 k-points, bands at 4 k-points): 37 s on 4 vCPUs (Intel Xeon).", "Our DFT code, r²SCAN DFPT Γ-point phonons, permittivity and Born charges with their ground state (20 atoms, 36 k-points, further k-points of its own for the field's response): 33 s on 16 vCPUs (AMD EPYC).", "pydefect, finite-size charge corrections, 15 runs: 2 to 3 s each on 4 vCPUs (AMD EPYC), summing to 31 s.", "Its runs, timed or not, include those on the perfect crystal, and any on an element, but not those behind its hull of competing phases."]}}